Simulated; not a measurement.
{"formula": "Sr2ZnSbAs", "space_group": "Cmc2_1", "property": "band gap", "method": {"name": "HSE06, without phonons or spin–orbit coupling, but for the values that name the coupling", "program": "dft", "known_error": "In our tests on 27 semiconductors to which it gave under 1 eV, HSE06 missed the measured gap by 0.2 eV on average."}, "notes": ["The change that spin–orbit coupling makes to the gap is from HSE06 made self-consistent with it.", "In our tests on 16 gaps under 4 eV, HSE06 with the coupling was 0.2 eV narrower than measured on average, and it can be 1 eV narrower in an ionic crystal."], "values": {"band_gap_eV": 0.76, "gap_type": "direct", "valence_top_at": "Γ", "conduction_bottom_at": "Γ", "least_direct_gap_eV": 0.76, "band_gap_with_spin_orbit_eV": 0.67, "least_direct_gap_with_spin_orbit_eV": 0.67}, "structure": {"cell": {"a": 4.46, "b": 16.571, "c": 7.904}, "sites": [["Sr", "4a", 0, 0.0339, 0], ["Sr", "4a", 0, 0.2193, 0.3568], ["Zn", "4a", 0, 0.409, 0.1536], ["Sb", "4a", 0, 0.429, 0.7935], ["As", "4a", 0, 0.1625, 0.728]], "relaxed_in": "r²SCAN+rVV10", "starting_structure": "a calculated one from the Open Quantum Materials Database"}, "ground_state": {"method": "r²SCAN+rVV10", "program": "dft", "energy_above_hull_meV_per_atom": 23, "band_gap_eV": 0.48, "band_gap_with_spin_orbit_eV": 0.42, "magnetic_order": "none"}, "run_times": {"this_property": ["HSE06 single point, 2 runs (10 atoms): 20 s (36 k-points) and 21 s (48 k-points) on 16 vCPUs (AMD EPYC).", "HSE06+SOC single point (10 atoms, 36 k-points): 2.1 min on 16 vCPUs (AMD EPYC).", "Together these used 45 vCPU-minutes."]}}